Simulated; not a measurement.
{"formula": "Hg2CdZnS4", "space_group": "I-42m", "property": "pair of antisites", "of": {"defect": "Cd and Hg on each other's sites", "charge": 0}, "method": {"name": "r²SCAN supercell, relaxed in a fixed cell", "program": "dft", "known_error": "It wasn't checked against measurement; in our tests larger cells changed it by up to 0.52 eV, and may change it by more where the two atoms aren't neighbours or leave their sites."}, "notes": ["Two nearby atoms of unlike elements, from among Cd, Hg and Zn, were exchanged in a supercell of 64 atoms that repeats every 11.6 Å, and all atoms were relaxed in the fixed cell.", "Only the neutral defect was calculated, though in a crystal with a gap a charged one may cost less.", "The values leave out spin–orbit coupling."], "caution": "Some of these results are doubtful; see the notes after them.", "structure": {"cell": {"a": 5.783, "c": 11.514}, "sites": [["Hg", "4d", 0, 0.5, 0.25], ["Cd", "2a", 0, 0, 0], ["Zn", "2b", 0, 0, 0.5], ["S", "8i", 0.2349, 0.2349, 0.3835]], "relaxed_in": "r²SCAN", "starting_structure": "a calculated one from the Alexandria database"}, "values": {"energy_to_exchange_two_nearby_atoms_eV": -0.01}, "ground_state": {"method": "r²SCAN", "program": "dft", "energy_above_hull_meV_per_atom": 24, "magnetic_order": "none"}, "notes_on_the_results": {"notes": ["The cheapest pair is Cd–Hg (4.08 Å), whose exchange takes −0.01 eV. Since that is below zero, the crystal is lower with some atoms exchanged than in this order.", "The mean distance to the atoms that were nearest to each site goes from 2.55 to 2.57 Å with Hg on Cd's site (4 S) and from 2.56 to 2.54 Å with Cd on Hg's site (4 S).", "The crystal's gap in r²SCAN is 0.76 eV, and the swap leaves no level deep in it, and no free electrons or holes.", "A learned potential (PET-OMat) gave DFT its first guesses, and found no other low minimum by pushing the atoms around this pair, leaving aside any in which it goes back. Also relaxed: Hg–Zn (4.08 Å), 0.09 eV higher; Cd–Zn (4.09 Å), 0.14 eV higher.", "The remaining notes are on the crystal's structure and ground state.", "Without spin–orbit coupling, a narrow gap in r²SCAN of a compound of Sb, Te, Hg or Tl can be too wide as well as too narrow."]}, "run_times": {"this_property": ["The learned potential PET-OMat, relaxations of a supercell with an antisite pair (64 atoms, 3 defect positions): 21 s on 16 vCPUs (Intel Xeon).", "r²SCAN relaxation in a fixed cell, 4 runs (64 atoms, 9 k-points, 4 steps): 37 to 49 s each on 16 vCPUs (AMD EPYC), summing to 2.9 min.", "r²SCAN single point, 9 runs (64 atoms): from 46 s (9 k-points, spin-polarised) to 99 s (32 k-points) on 16 vCPUs (AMD EPYC), summing to 9.7 min.", "r²SCAN single point (8 atoms, 72 k-points): 10 s on 4 vCPUs (AMD EPYC).", "Together these used 3.4 vCPU-hours.", "Its runs, timed or not, include those on the perfect crystal."]}}